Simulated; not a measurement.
{"material": "amorphous As₂₈Sb₈Se₃₅.₂Te₂₈.₈", "family": "chalcogenide glasses", "design": {"Ge": 0, "As": 28, "Sb": 8, "Si": 0, "Ga": 0, "chalcogens": {"Se": 55, "Te": 45}}, "nominal_atomic_percent": {"As": 28, "Sb": 8, "Se": 35.2, "Te": 28.8}, "method": "One small cell of this glass, which a learned potential quenched from the melt. r²SCAN-D3 in the DFT code relaxed the atoms without spin, in a cell whose volume the potential had set, and HSE06 was run on the result. A gap lies between a cell's highest filled and lowest empty levels at Γ. The gap without tail states leaves about four orbitals per hundred atoms out of each band. The formation energy is from the elements' crystals, with no correction. The quench is many orders of magnitude faster than any real melt's, and the glass has no hydrogen or pores, so a deposited film may be denser or lighter. This composition may crystallise or unmix when it is really melted. In tests r²SCAN-D3 lowered the potential's resting cells by 20 to 75 meV/atom, so the potential's structures are approximate. No glass with Sb and without Ge was compared with measurements. In such selenides this potential has given Sb four Se at 2.72 Å, where measured Ge–Ga–Sb–Se glasses have three at 2.58 Å, so this network may be its artefact.", "check_against_measurements": "None of these values has been checked against measurements.", "atoms_in_the_cell": {"As": 23, "Sb": 7, "Se": 28, "Te": 23}, "shows_crystalline_order": false, "formation_energy_ev_per_atom": 0.003, "relaxation": {"converged": true, "steps": 30, "energy_change_ev": -2.817, "largest_force_left_ev_per_angstrom": 0.051}, "structure_from_the_learned_potential": {"cubic_cell_side_angstrom": 13.719, "positions_angstrom": {"As": [[11.957, 10.979, 5.41], [4.311, 11.142, 12.964], [12.353, 8.872, 11.177], [9.717, 7.862, 1.464], [2.729, 5.467, 6.151], [11.627, 2.917, 7.036], [1.119, 13.539, 12.599], [2.809, 9.564, 2.742], [10.293, 7.839, 5.306], [2.035, 13.529, 9.107], [12.021, 6.036, 5.18], [4.796, 6.002, 9.103], [0.618, 9.141, 3.851], [2.17, 4.482, 10.727], [2.739, 0.504, 5.71], [3.911, 8.882, 4.923], [1.705, 6.981, 10.861], [6.488, 8.771, 2.371], [8.009, 1.295, 11.499], [4.145, 2.331, 4.745], [3.147, 12.82, 2.447], [8.149, 5.631, 7.683], [9.669, 11.695, 11.932]], "Sb": [[8.217, 9.809, 8.296], [5.347, 11.77, 9.631], [8.443, 1.224, 7.625], [7.279, 4.487, 0.125], [6.788, 0.954, 1.827], [10.394, 5.224, 11.088], [8.649, 11.878, 3.54]], "Se": [[9.849, 4.221, 13.446], [3.716, 12.262, 4.728], [6.353, 11.312, 7.285], [6.953, 9.923, 4.414], [11.41, 5.298, 7.446], [12.939, 7.889, 13.277], [1.716, 8.822, 5.971], [10.444, 2.177, 8.996], [3.002, 0.442, 11.239], [13.197, 12.996, 10.909], [5.112, 11.758, 1.454], [7.565, 12.786, 12.413], [7.471, 3.364, 2.47], [7.185, 0.162, 4.301], [10.909, 9.006, 3.248], [13.316, 12.467, 6.776], [6.201, 2.326, 12.73], [9.834, 12.024, 5.871], [8.186, 9.639, 0.85], [11.704, 9.052, 6.87], [0.18, 2.585, 7.835], [6.2, 7.063, 7.413], [13.322, 7.203, 9.72], [3.945, 0.586, 7.796], [2.152, 3.662, 4.674], [3.991, 4.168, 7.73], [6.652, 1.216, 9.504], [2.988, 7.595, 8.896]], "Te": [[3.917, 1.674, 2.168], [13.138, 0.686, 5.049], [11.225, 0.073, 12.399], [7.732, 4.853, 10.161], [2.684, 10.954, 9.112], [2.74, 7.415, 1.255], [0.47, 6.664, 2.99], [7.96, 6.634, 3.003], [7.586, 3.534, 6.18], [6.541, 9.366, 10.573], [13.136, 3.735, 13.595], [4.537, 6.365, 4.429], [9.854, 7.999, 11.343], [10.414, 0.158, 1.84], [2.134, 4.151, 13.323], [12.807, 12.829, 2.672], [12.647, 10.167, 0.802], [13.579, 3.296, 10.302], [4.581, 8.51, 12.876], [9.821, 11.939, 9.301], [1.642, 11.017, 13.302], [13.037, 3.159, 2.634], [10.755, 4.453, 3.49]]}}, "structure_relaxed_by_dft": {"cubic_cell_side_angstrom": 13.719, "positions_angstrom": {"As": [[11.719, 11.164, 5.16], [4.121, 10.899, 12.894], [12.945, 8.572, 11.272], [9.848, 8.399, 1.127], [2.363, 5.148, 6.358], [11.96, 3.018, 7.002], [0.972, 13.461, 12.587], [2.814, 9.304, 3.134], [10.206, 7.894, 5.195], [2.034, 13.014, 9.195], [11.558, 5.828, 4.801], [4.997, 5.645, 8.84], [0.503, 9.014, 4.14], [2.395, 3.882, 10.741], [2.792, 0.131, 5.773], [3.77, 8.878, 5.424], [2.103, 6.412, 10.879], [6.469, 9.039, 2.105], [7.896, 1.823, 11.437], [4.004, 2.09, 4.75], [3.187, 12.16, 2.624], [8.462, 5.966, 7.909], [9.397, 11.916, 11.715]], "Sb": [[8.41, 10.101, 8.181], [5.5, 11.872, 9.733], [8.673, 1.518, 7.564], [7.147, 5.081, 0.403], [6.539, 1.214, 1.811], [10.46, 5.259, 11.247], [8.266, 12.078, 3.57]], "Se": [[9.717, 4.68, 13.688], [4.128, 12.062, 4.874], [6.442, 11.558, 7.345], [6.884, 10.004, 4.332], [11.989, 5.447, 7.123], [13.127, 7.934, 13.597], [1.523, 8.941, 6.31], [10.701, 2.461, 8.98], [2.908, 0.271, 11.237], [13.106, 12.659, 10.961], [5.159, 11.753, 1.296], [7.51, 13.295, 12.34], [6.734, 3.684, 2.572], [6.945, 0.49, 4.35], [10.929, 9.062, 3.199], [13.065, 12.687, 6.484], [6.081, 2.721, 12.68], [9.616, 12.196, 5.794], [8.183, 10.069, 0.718], [11.772, 9.16, 6.6], [0.432, 2.522, 7.911], [6.363, 7.074, 7.471], [13.559, 6.488, 10.185], [3.865, 0.314, 7.919], [1.94, 3.378, 4.742], [4.047, 3.856, 7.511], [6.746, 1.618, 9.315], [3.164, 7.144, 8.766]], "Te": [[3.575, 1.252, 2.304], [13.536, 0.254, 4.244], [11.264, 0.088, 12.405], [7.832, 5.15, 10.343], [2.956, 10.579, 9.461], [3.419, 7.051, 1.922], [0.128, 6.45, 3.62], [7.88, 6.865, 2.715], [8.064, 3.958, 6.228], [7.089, 9.716, 10.673], [13.293, 4.439, 13.544], [4.17, 6.286, 4.762], [10.384, 8.069, 10.926], [9.821, 1.07, 1.481], [2.285, 3.795, 13.339], [11.881, 12.927, 2.336], [11.895, 10.152, 0.252], [13.698, 2.912, 10.439], [4.412, 8.346, 13.133], [9.975, 12.265, 9.179], [1.602, 11.033, 13.514], [13.176, 3.108, 2.339], [10.585, 3.187, 3.147]]}}, "run_times": ["a learned potential's quench at 0.5 K/ps in LAMMPS, 4 melts to a run, 4 runs (399 to 400 atoms): 4,329 to 7,209 s each on 4 vCPUs (AMD EPYC, Intel Xeon).", "a learned potential's quench of 6 small cells in LAMMPS (79 atoms): 348 s on 4 vCPUs (AMD EPYC).", "r²SCAN-D3 relaxation, 6 runs (79 to 82 atoms): 137 to 462 s each on 16 vCPUs (AMD EPYC).", "r²SCAN-D3 single point, 6 runs (79 to 82 atoms): 10 to 17 s each on 16 vCPUs (AMD EPYC).", "HSE06 single point, 6 runs (79 to 82 atoms): 31 to 53 s each on 16 vCPUs (AMD EPYC)."]}